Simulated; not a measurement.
{"formula": "Sr3ZnAl3", "space_group": "C2/m", "property": "optical response and colour of a metal", "method": {"name": "r²SCAN", "program": "dft", "known_error": "In our tests on 21 metals, its reflectance near 633 nm missed the measured one by 4 percentage points in the median, but by 19 to 28 in copper, TiN and AuAl₂, and in an earlier test by 38 in VN."}, "notes": ["The spectrum is that of independent particles, without local fields or spin–orbit coupling. The free electrons' damping isn't calculated, but taken as 0.1 eV. The transitions between bands are smeared by 0.1 eV, and their lifetimes, which would smooth peaks and dips, are left out.", "A reflectance is a flat surface's at normal incidence, and the colour is that of its mirror reflection in daylight. They and ε are means over polarisations. The film is free-standing and has that mean ε, and the sunlight is AM1.5G. The sphere is far smaller than the wavelength, and a value for a range is a mean over photon energy.", "The lowest plasmon is taken as the first energy at which ε₁ rises through zero with an ε₂ under 2, or under 5 if that zero is sharp. The strongest peak of energy loss can lie far higher. Over 8 eV ε₁ often grazes zero, so the plasmon can be many eV wide, and another zero could have counted. Its energy hasn't been tested against measurement."], "values": {"unscreened_plasma_energy_of_free_electrons_eV": 2.97, "least_unscreened_plasma_energy_over_polarisations_eV": 1.62, "polarisation_of_plasmon_and_onset": "in the direction in which the crystal conducts best", "lowest_plasmon_eV": 10.76, "interband_onset_eV": null, "reflectance_percent": {"450 nm": 50, "550 nm": 53, "633 nm": 53, "650 nm": 52}, "permittivity_at_633_nm": {"ε1": -1.9, "ε2": 16}, "interband_ε2": {"0.5 eV": 38, "0.75 eV": 27, "1 eV": 23, "1.25 eV": 23, "1.5 eV": 20, "2 eV": 16, "3 eV": 9.3, "5 eV": 4.1}, "plasmonic_quality_−ε1/ε2_at_633_nm": 0.12, "colour_CIELAB": {"L*": 77, "a*": 0, "b*": 2, "C*": 2}, "sunlight_absorbed_by_an_opaque_piece_percent": 45, "daylight_through_a_10_nm_film_percent": 31, "width_of_hyperbolic_range_eV": 0.0, "absorption_of_a_small_sphere_in_water_um2_per_um3": {"400 to 700 nm": 22, "700 to 1350 nm": 6.6}, "mean_interband_ε2_from_800_to_2500_nm": 25}, "structure": {"cell": {"a": 12.407, "b": 4.281, "c": 16.179, "beta": 107.44}, "sites": [["Sr", "4i", 0.0039, 0, 0.3868], ["Sr", "4i", 0.1202, 0, 0.9229], ["Sr", "4i", 0.2398, 0, 0.2339], ["Zn", "4i", 0.2966, 0, 0.6235], ["Al", "4i", 0.2988, 0, 0.4642], ["Al", "4i", 0.41, 0, 0.9231], ["Al", "4i", 0.4701, 0, 0.7706]], "relaxed_in": "r²SCAN", "starting_structure": "a calculated one from the Alexandria database"}, "ground_state": {"method": "r²SCAN", "program": "dft", "energy_above_hull_meV_per_atom": 43, "magnetic_order": "none"}, "notes_on_the_results": {"notes": ["The free electrons' plasma energy is 2.97 eV (4.4 along b, 2.1 at 6° from a and 1.6 nearly perpendicular to the ab plane). The plasmon is given for light polarised in the direction in which the crystal conducts best. With the transitions between bands, the lowest plasmon lies at 10.76 eV, where that polarisation's ε₁ rises through zero and ε₂, with the free electrons' part, is 0.33.", "For light polarised in the direction in which the crystal conducts best, the ε₂ of the transitions between bands is already over 1 at 0.3 eV, the lowest energy that is looked at, so no onset is given. A clear window, in which it stays under 1 just above the plasmon, is looked for only where the plasmon lies under 5 eV.", "At 633 nm, by axis, ε is −3.9 + 18i along c, −2.8 + 14i along b and 1.1 + 16i perpendicular to the bc plane. Depending on the polarisation, the reflectance runs from 49 to 56%, a contrast of 8 points by the unrounded values.", "The absorption of a small sphere of it in water has no strong, clear peak between 0.5 and 5 eV, but rises to 117 μm² per μm³ by 5 eV. The sphere's plasmon needs ε₁ near −3.5 and a small ε₂.", "From 0.3 eV, the lowest energy that is looked at, to 2.04 eV, ε₁ is negative for one polarisation and positive for another, and that is the widest of several such stretches. But to count as hyperbolic it has to be larger in size than ε₂ in both, and no such range is 0.05 eV wide. Within that stretch it comes nearest at 0.64 eV, where ε is −51 + 38i along b and 20 + 34i at 7° from c."]}, "run_times": {"this_property": ["r²SCAN single point with independent-particle optics (14 atoms, 144 k-points, 195 bands, k·p interpolation between the k-points): 59 s on 16 vCPUs (AMD EPYC)."]}}